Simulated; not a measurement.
{"formula": "PtI2", "space_group": "P2_1/c", "property": "band gap under pressure", "method": {"name": "r²SCAN+rVV10, from cells of slightly less and more volume with the shape and atoms relaxed, at 0 K", "program": "our DFT code", "known_error": "In our tests of r²SCAN on nine mostly stiff crystals without moments, the gap's dE/d ln V was on average 1.0 eV from the measured one and its dE/dP 7 meV per GPa, though a soft crystal's error per GPa can be many times that."}, "notes": ["Its molecules, chains or layers are only weakly bound to one another, so the modulus, and any slope per GPa, is rough.", "The slopes leave out spin–orbit coupling, which can change them.", "The remaining notes are on the crystal's structure and ground state.", "In our tests on compounds of Rh, Ir, Pd, Pt or Au with oxygen or a halogen, the gap in r²SCAN+rVV10 was typically 30 to 50% narrower than HSE06's, which may itself be too wide.", "With spin–orbit coupling a gap in r²SCAN+rVV10 is usually too narrow, so it needn't be nearer the real one than the gap without."], "caution": "The crystal's structure or ground state is in some doubt; see the notes after the results.", "structure": {"cell": {"a": 6.662, "b": 8.663, "c": 6.909, "beta": 103.15}, "sites": [["Pt", "4e", 0.2382, 0.1272, 0.4974], ["I", "4e", 0.0156, 0.5834, 0.7717], ["I", "4e", 0.4616, 0.1687, 0.2349]], "relaxed_in": "r²SCAN+rVV10", "starting_structure": "a calculated one from the Materials Project"}, "values": {"gap_slope_with_pressure_meV_per_GPa": -99.5, "gap_slope_with_log_volume_eV": 1.76, "least_direct_gap_slope_with_log_volume_eV": 1.82, "hydrostatic_bulk_modulus_GPa": 17.7}, "ground_state": {"method": "r²SCAN+rVV10", "program": "our DFT code", "energy_above_hull_meV_per_atom": 16, "band_gap_eV": 1.3, "band_gap_with_spin_orbit_eV": 1.18, "magnetic_order": "none"}, "notes_on_the_results": {"notes": ["With 2% less and more volume (steps of 0.02 in ln V), and the shape and atoms relaxed, the pressure changes by +0.38 and −0.33 GPa, which is a bulk modulus of 17.7 GPa. Each 1% of volume changes a by 0.27%, b by 0.45% and c by 0.28%, and the angles too.", "The r²SCAN+rVV10 gap changes by −37 meV when squeezed and by +34 meV when stretched, so dE/d ln V is 1.76 eV and dE/dP is −99.5 meV per GPa.", "The least direct gap changes by −39 meV when squeezed and by +34 meV when stretched, so its dE/d ln V is 1.82 eV and its dE/dP is −102.8 meV per GPa.", "The remaining notes are on the crystal's structure and ground state.", "Only estimates put some other structures of this formula higher, so one may still be lower. They rest partly on a stored DFT result in VASP's r²SCAN, shifted by a fit to the scale of our DFT code's r²SCAN+rVV10, and partly on a structure that a learned potential relaxed, and DFT didn't."]}, "run_times": {"this_property": ["Our DFT code, r²SCAN+rVV10 relaxation in a fixed cell, 9 runs (12 atoms, 108 k-points): from 17 s (3 steps) to 32 s (5 steps) on 16 vCPUs (AMD EPYC), summing to 3.5 min.", "Our DFT code, r²SCAN+rVV10 single point with band energies, 3 runs (12 atoms, bands at 59 k-points): from 8 s to 10 s (both of those: 24 k-points) on 16 vCPUs (AMD EPYC), summing to 28 s.", "Together these used 64 vCPU-minutes."]}}